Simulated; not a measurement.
{"formula": "Ti6RhZn", "space_group": "Pm-3", "property": "magnetic ordering temperature, exchange couplings and magnons", "method": {"name": "r²SCAN linear response, with a classical Monte Carlo", "program": "The DFT code and UppASD 6.0.2"}, "notes": ["The spins are turned slightly, with all the electrons free to relax, and the energy is mapped on E = −Σ J e·e over pairs of unit vectors, so a positive J favours parallel spins.", "The Curie–Weiss temperature is much rougher than an ordering temperature, and can have the wrong sign where couplings compete.", "A coupling's neighbours are the number of such pairs that an atom of its first site has, on average."], "caution": "Some of these results are doubtful; see the notes after them.", "structure": {"cell": {"a": 5.034}, "sites": [["Ti", "6f", 0.2506, 0, 0.5], ["Rh", "1a", 0, 0, 0], ["Zn", "1b", 0.5, 0.5, 0.5]], "relaxed_in": "r²SCAN", "starting_structure": "a calculated one from the Alexandria database"}, "values": {"curie_temperature_K": 58, "mean_field_temperature_K": 188, "curie_weiss_temperature_K": 186, "model_keeps_the_order": true, "magnon_bandwidth_meV": null, "mean_spins_with_what_they_induce_μB": {"Ti": 0.63}, "chief_couplings": [{"pair": "Ti–Ti", "distance_Å": 2.52, "neighbours": 1, "J_meV": 35.3}, {"pair": "Ti–Ti", "distance_Å": 2.52, "neighbours": 1, "J_meV": 9.4}, {"pair": "Ti–Ti", "distance_Å": 3.08, "neighbours": 8, "J_meV": -1.1}, {"pair": "Ti–Ti", "distance_Å": 4.71, "neighbours": 8, "J_meV": 1.7}, {"pair": "Ti–Ti", "distance_Å": 4.71, "neighbours": 8, "J_meV": 0.7}, {"pair": "Ti–Ti", "distance_Å": 5.03, "neighbours": 2, "J_meV": -3.3}, {"pair": "Ti–Ti", "distance_Å": 5.03, "neighbours": 4, "J_meV": 0.6}, {"pair": "Ti–Ti", "distance_Å": 5.63, "neighbours": 8, "J_meV": {"from": -1.1, "to": 1.9}}, {"pair": "Ti–Ti", "distance_Å": 7.55, "neighbours": 1, "J_meV": -5.3}, {"pair": "Ti–Ti", "distance_Å": 7.55, "neighbours": 9, "J_meV": -0.3}]}, "ground_state": {"method": "r²SCAN", "program": "dft", "energy_above_hull_meV_per_atom": 42, "magnetic_order": "ferromagnetic", "kind_of_order_is_decided_in_this_method": false}, "notes_on_the_results": {"notes": ["In this calculation it is a metal.", "All of one atom's couplings add up to: Ti +48.1 meV. The model fades them out between 12 and 24 Å, and each sum is of the faded ones, though the chief couplings are given whole.", "This order isn't quite stable in the model, but cooling it in UppASD finds nothing that is lower by a thousandth of its energy. But the DFT code, with all the couplings that its k-mesh gives and none faded out, warned that the order is unstable. So it is doubtful that the order holds, though the model keeps it.", "Moments this small change their size as they turn, which the model leaves out, so the temperatures may be wrong by a factor of two or more. Couplings that oppose this order cancel 47% of those that favour it. The Monte Carlo's figure is sensitive to errors in that share.", "Since this order isn't stable in the model, it has no magnons.", "The response is on a k-mesh of 686 points, with a smearing of 0.1 eV.", "A metal's distant couplings converge slowly. In our test on 142 metals of up to 16 atoms, by the force theorem, a k-mesh 1.5 times as fine, with the couplings faded out by 36 Å, changed the mean-field temperature by a median 1%. It changed those stiffnesses and magnon speeds that we would give as values by a median 3%, and one in ten by over 14%, and it reversed the order's stability against small turns in 9 of the metals.", "The remaining notes are on the crystal's structure and ground state.", "The crystal's relaxation began in space group R-3 with 8 atoms in the primitive cell, and ended within 0.03 Å of the higher symmetry of space group Pm-3.", "The magnetic order is undecided, since the lowest states are too close to rank with confidence. DFT often gives a metal weak moments that the real one lacks, so this one's may not be real."]}, "run_times": {"this_property": ["r²SCAN single point (8 atoms, 108 k-points, spin-polarised, light settings): 17 s on 4 vCPUs (Intel Xeon).", "r²SCAN single point with exchange couplings (8 atoms, 686 k-points, spin-polarised): 41 min on 8 vCPUs (Intel Xeon).", "UppASD, classical Heisenberg Monte Carlo temperature scan with the model's ground state (6 spins and 8,154 couplings per cell, supercells of some thousands of spins): 9.1 min on 4 vCPUs (AMD EPYC).", "Together these used 6.0 vCPU-hours."]}}